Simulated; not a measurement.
{"formula": "ZnIn2Te4", "space_group": "I-4", "property": "relaxed structure and ground state", "method": {"name": "B3LYP", "program": "dft", "in_general": "The crystal is relaxed with density functional theory in a plane-wave PAW code, using B3LYP, a hybrid functional that was fitted to molecules, with a fifth of exact exchange, with spin. DFT starts from a learned potential's guess (PET-MAD or PET-OMat) where that lies near the starting structure, and from the starting structure too where the guess goes far. A few collinear magnetic orders are tried wherever a moment survives, and the relaxation keeps the starting symmetry unless such an order lowers it. All this is at 0 K, for perfectly ordered crystals, without zero-point energy, spin–orbit coupling, a Hubbard U or long-range dispersion forces. Here r²SCAN relaxes each crystal first and searches its magnetic orders. B3LYP then relaxes it again on a coarser k-mesh, and its energy is corrected to the usual mesh by the change that r²SCAN shows between the two. In HSE06, where we tested it, that leaves an error of about 2 meV per atom in an insulator, and up to 20 in a metal. Where both functionals give a crystal no moments and a gap of over 0.15 eV, and r²SCAN shows that the coarser mesh displaces its structure, that is corrected in the same way.", "caveats": ["Spin–orbit coupling, which is left out, may narrow this gap. In our tests on 257 tellurides, pooled over methods from PBE and r²SCAN to hybrids and G₀W₀, it took 0.2 eV off the gap in the median, and up to 0.6."]}, "structure": {"cell": {"a": 6.357, "c": 12.782}, "sites": [["Zn", "2a", 0, 0, 0], ["In", "2b", 0, 0, 0.5], ["In", "2c", 0, 0.5, 0.25], ["Te", "8g", 0.225, 0.2576, 0.871]], "relaxed_in": "B3LYP", "starting_structure": "a calculated one from the Materials Project", "before_relaxation": {"space_group": "I-4", "cell": {"a": 6.209, "c": 12.495}, "sites": [["Zn", "2a", 0, 0, 0], ["In", "2b", 0, 0, 0.5], ["In", "2c", 0, 0.5, 0.25], ["Te", "8g", 0.2169, 0.2617, 0.8691]]}}, "values": {"volume_Å3_per_atom": 36.89, "density_g_per_cm3": 5.18, "formation_energy_eV_per_atom": -0.555, "band_gap_eV": 1.79, "least_direct_gap_eV": 1.79, "magnetic_order": "none"}, "notes_on_the_results": {"notes": ["Relaxed ZnIn₂Te₄: space group I-4, 7 atoms in the primitive cell, 36.89 Å³ per atom, 5.18 g/cm³", "Neighbours: Zn has 4 Te at 2.73 Å [ZnTe₄ tetrahedron]. In1 has 4 Te at 2.85 Å [InTe₄ tetrahedron]. In2 has 4 Te at 2.85 Å [InTe₄ tetrahedron, angles 107 to 114°]. Te has 1 Zn at 2.73 Å and 2 In at 2.85 Å.", "Formation energy: −0.555 eV per atom, from hcp Zn (space group P6_3/mmc), tetragonal In (space group I4/mmm) and trigonal Te (space group P3_121).", "Magnetism: no moments.", "r²SCAN had relaxed the crystal to 34.34 Å³ per atom.", "Band gap (B3LYP): 1.79 eV, direct, at Γ. Spin–orbit coupling, which is left out, may narrow this gap. In our tests on 257 tellurides, pooled over methods from PBE and r²SCAN to hybrids and G₀W₀, it took 0.2 eV off the gap in the median, and up to 0.6. On this structure r²SCAN's gap is 1.21 eV, and direct."]}, "run_times": {"this_calculation": ["r²SCAN single point, 4 runs (7 atoms): from 4 s (3×3×3 k-mesh) to 10 s (6×6×6 k-mesh) on 4 vCPUs, summing to 31 s.", "r²SCAN relaxation (7 atoms, 36 k-points, 5 steps): 8 s on 4 vCPUs (AMD EPYC 9R45).", "B3LYP relaxation (7 atoms, 3×3×3 k-mesh, 6 steps): 23 s on 16 vCPUs (AMD EPYC).", "r²SCAN single point with band energies, 2 runs (7 atoms, 32 k-points): 6 s (bands at 13 k-points) and 10 s (bands at 49 k-points) on 4 vCPUs (AMD EPYC).", "B3LYP single point with band energies (7 atoms, 75 k-points, bands at 4 k-points): 44 s on 16 vCPUs (AMD EPYC).", "Together these used 22 vCPU-minutes."]}}